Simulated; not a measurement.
{"formula": "Ba3MgRu2O9", "space_group": "P-3m1", "property": "magnetocrystalline anisotropy and orbital moments", "method": {"name": "r²SCAN with spin–orbit coupling, in the projected form, by second variation", "program": "dft", "known_error": "On insulators with first-row d³ or high-spin d⁵ ions in our tests, it missed the measured anisotropy by up to 0.35 meV per magnetic atom. On eight of those in the DFT code, second variation missed by up to 0.13 meV, which was half of that crystal's measured value, and gave the wrong sign for one with a tiny anisotropy. r²SCAN has no unique form for spins that can tilt. On 60 random magnets with small cells, in the DFT code but with older PAW data and coarser k-meshes, the spin–orbit part in its multicollinear form, which we trust less, differed from the projected form's by a median of 21%, and had the other sign for 6. In the projected form, second variation came within 10% of self-consistent runs for 56 of the 58 of those that had both."}, "notes": ["With 4d and 5d ions we have set three insulators against measurements, whose sizes are uncertain by a factor of two or three. For SrRu₂O₆ and NaOsO₃ r²SCAN gave the measured easy axis, but a smaller size, by up to about five times, or fifteen with canting left out. For (NH₄)₂ReF₆, with rubidium standing in for its ammonium, it gave about twice the size that a powder's susceptibility suggests, and the other sign.", "The anisotropy is for 0 K, and includes the dipolar energy. We haven't tested the orbital moments against measurements.", "An element's sites are numbered as they come in the structure.", "The remaining notes are on the crystal's structure and ground state.", "r²SCAN can choose the wrong magnetic order, or give one to a crystal that really has none."], "caution": "Some of these results are doubtful; see the notes after them.", "values": {"anisotropy_constant_MJ_per_m3": 0.15, "anisotropy_energy_meV_per_magnetic_atom": 0.089, "easy_axis": "c", "direction_is_clear_of_the_known_error": false, "orbital_moments_μB": {"spins along c": {"Ru": -0.015, "O2": 0.006}, "spins along a": {"Ru": -0.013, "O2": 0.005}}}, "structure": {"cell": {"a": 5.695, "c": 6.976}, "sites": [["Ba", "1a", 0, 0, 0], ["Ba", "2d", "1/3", "2/3", 0.334], ["Mg", "1b", 0, 0, 0.5], ["Ru", "2d", "1/3", "2/3", 0.8295], ["O", "3e", 0.5, 0, 0], ["O", "6i", 0.1735, 0.8265, 0.6754]], "relaxed_in": "r²SCAN", "starting_structure": "a calculated one from the Alexandria database"}, "ground_state": {"method": "r²SCAN", "program": "dft", "energy_above_hull_meV_per_atom": 12, "magnetic_order": "antiferromagnetic"}, "notes_on_the_results": {"notes": ["In the calculated order, spins are opposed in all of the Ru–Ru pairs at 4.06 Å and in all at 5.65 Å. The real crystal's pattern can be another.", "Spin–orbit coupling is added to the collinear state by second variation. In r²SCAN the spin moments within atomic spheres are Ru ±1.39, O2 ±0.17 μB. Without spin–orbit coupling, and on a rough k-mesh, the gap is about 1.2 eV.", "The easy axis comes out as c. Spins at right angles to it, along a, cost 0.089 meV per magnetic atom more, so K = 0.145 MJ/m³, to within about 0.012 from the k-points and their smearing. In our tests on insulators semilocal functionals have missed by as much as this K, so which direction is easiest is in some doubt.", "In meV per magnetic atom, the energy along a less that along c is made of +0.099 from spin–orbit coupling in second variation and −0.010 from the dipolar fields between the atoms (without a sample's shape). Half the change in each element's spin–orbit energy is Ba −0.055, Mg +0.000, Ru +0.147, O +0.004. That splits what two elements cause together equally between them, and would add up to the first part if second order were exact.", "Orbital moments are means over a site's atoms, projected on orthogonalised (Löwdin) atomic orbitals, in second variation, and positive where parallel to the atom's spin.", "The dipolar part is summed over the spin density of the run without spin–orbit coupling. It leaves out each atom's field on itself, taking an atom to be all the points that lie nearest to it. With touching spheres as the atoms, it would be −0.009 meV per magnetic atom, in place of −0.010.", "In its projected form, r²SCAN sees the spin density only along the direction that is being tested, so a tilt of the spins away from that direction has no exchange field.", "The finest k-mesh has 512 points, with a smearing of 0.05 eV. The directions are compared by their free energies at that smearing. The PAW data and the cutoff, of 594 eV, are the defaults of the DFT code.", "The remaining notes are on the crystal's structure and ground state.", "The crystal lies 12 meV per atom above another structure of this formula, one from the Materials Project in space group P6_3/mmc.", "Without a U, the gap in r²SCAN of a compound with moments on an open d shell can be several times too narrow.", "The ground state leaves out spin–orbit coupling, which is strong on Ru, and can change or remove the moments, and with them the order and any gap."]}, "run_times": {"this_property": ["r²SCAN single point (15 atoms, 4×4×4 k-mesh, spin-polarised): 28 s on 4 vCPUs (Intel Xeon).", "NumPy and SciPy, dipolar sum over the spin density: 17 s on 4 vCPUs (Intel Xeon).", "r²SCAN single point with force-theorem magnetic anisotropy, continued from the converged state (15 atoms, 4×4×4 k-mesh, 8×8×8 k-mesh for the non-self-consistent bands, spin-polarised): 3.7 min on 4 vCPUs (Intel Xeon).", "Together these used 18 vCPU-minutes."]}}